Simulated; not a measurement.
{"material": "amorphous Ta₀.₆La₀.₄O₂.₁ on AlGaAs₂", "family": "amorphous insulators on silicon, germanium and other cubic channels", "design": {"channel": "AlGaAs2", "host": "Ta", "guest": "La", "share": 0.4, "nitrogen": 0}, "what": "one cell of amorphous Ta₀.₆La₀.₄O₂.₁", "formula": "La12Ta18O63", "method": "Quenched from the melt with the learned potential PET-MAD, which also gave the vibrations, and relaxed with its cell in r²SCAN (our DFT code). The gap with vibrations is from one snapshot, so its difference from the gap at rest is noisy. A gap is at Γ. It passes over one filled level for every 20 anions, and up to as many empty ones that are spread over fewer than ten atoms. The optical permittivity is from r²SCAN in VASP.", "check_against_measurements": {"summary": "This method failed its check, against internal photoemission from one group on 12 channels and photoemission from seven groups on silicon. Between channels, a change in the insulator's conduction edge over the channel's valence edge was 0.68 eV off (root mean square), where 0.5 was allowed and predicting no change gives 0.70. A change of insulator was 0.69 eV off for electrons, against 0.64, and 0.87 for holes, against 0.92. Without silica, both were about twice as far off as predicting no change. Against internal photoemission, the conduction edges of insulators other than silica lay 0.5 eV too low on silicon, on average, and 0.5 eV too high on germanium. Barriers for holes were 0.7 eV too high on average, and Al₂O₃'s and HfO₂'s on silicon 0.9 to 2.3 eV too high. Nine of the alloy channels weren't compared, SiGe among them. The channel's gap, which the barrier for electrons subtracts, is unchecked, as are the density, the permittivity and the bonds.", "properties": {}}, "caveats": ["By our own rule, a cell is partly crystallised if its cations' strongest Bragg peak is over half a perfect crystal's. Glassy ones have 0.15 to 0.4 of it, and some lie between.", "The hybrid's gaps of these glasses can miss those of real films by about 2 eV either way. Silica's is 9.9 eV against a measured 8.9 (Afanas'ev and Stesmans, 2000)."], "quench_ps": 13.8, "partly_crystallised": false, "density_g_cm3": 6.875, "optical_permittivity_zz": 3.942, "gap_ev": {"r2scan": 4.261, "hse06": 5.322, "dielectric_dependent_pbe0": 6.125, "dielectric_dependent_pbe0_with_vibrations": 6.08}, "cations": {"La": {"anions_around": 7.333, "median_bond_angstrom": 2.507}, "Ta": {"anions_around": 5.5, "median_bond_angstrom": 1.962}}, "largest_force_left_ev_angstrom": 0.06, "structure_from_learned_potential": {"lattice_angstrom": [[11.323, 0.0, 0.0], [0.0, 11.323, 0.0], [0.0, 0.0, 11.323]], "sites_fractional": [["Ta", 0.3075, 0.2158, 0.14], ["La", 0.1397, 0.9143, 0.6418], ["O", 0.6345, 0.3934, 0.5531], ["La", 0.0303, 0.2789, 0.0345], ["O", 0.1386, 0.6539, 0.0684], ["O", 0.4305, 0.261, 0.5002], ["O", 0.5598, 0.0142, 0.6372], ["Ta", 0.9657, 0.1823, 0.4644], ["O", 0.5104, 0.4453, 0.7845], ["O", 0.9688, 0.2698, 0.8332], ["O", 0.7566, 0.4657, 0.8302], ["O", 0.6293, 0.8695, 0.1127], ["La", 0.1199, 0.3153, 0.6935], ["O", 0.1102, 0.7362, 0.7567], ["O", 0.3132, 0.008, 0.5126], ["O", 0.9246, 0.0855, 0.9722], ["O", 0.2869, 0.7085, 0.5932], ["O", 0.0294, 0.022, 0.4438], ["O", 0.9359, 0.9384, 0.734], ["O", 0.616, 0.2918, 0.9472], ["La", 0.7914, 0.3313, 0.6746], ["O", 0.6835, 0.1122, 0.1268], ["Ta", 0.6238, 0.0879, 0.7626], ["O", 0.1718, 0.2286, 0.4959], ["Ta", 0.486, 0.3747, 0.6249], ["O", 0.6062, 0.6348, 0.9446], ["Ta", 0.551, 0.1771, 0.05], ["O", 0.9471, 0.4781, 0.052], ["O", 0.0541, 0.51, 0.7395], ["O", 0.1862, 0.3694, 0.9145], ["La", 0.3091, 0.5479, 0.1453], ["Ta", 0.1889, 0.606, 0.6919], ["Ta", 0.7131, 0.7603, 0.4438], ["Ta", 0.8233, 0.5473, 0.1396], ["O", 0.869, 0.5132, 0.2918], ["O", 0.5758, 0.8234, 0.3862], ["Ta", 0.3109, 0.1581, 0.4531], ["O", 0.0014, 0.2559, 0.3202], ["O", 0.8326, 0.7792, 0.3216], ["Ta", 0.6223, 0.4632, 0.9198], ["Ta", 0.3109, 0.6096, 0.4359], ["Ta", 0.6004, 0.7101, 0.0931], ["O", 0.8365, 0.7093, 0.7652], ["O", 0.7877, 0.1364, 0.7531], ["O", 0.3042, 0.1299, 0.2909], ["La", 0.6096, 0.4579, 0.3512], ["O", 0.0126, 0.8463, 0.9781], ["O", 0.262, 0.8867, 0.0745], ["O", 0.1839, 0.139, 0.0618], ["O", 0.8241, 0.6971, 0.064], ["O", 0.6618, 0.6246, 0.2193], ["Ta", 0.1185, 0.8133, 0.0942], ["Ta", 0.7907, 0.8464, 0.7012], ["O", 0.7008, 0.4544, 0.0779], ["O", 0.2909, 0.5444, 0.803], ["O", 0.4229, 0.0662, 0.1011], ["O", 0.8017, 0.1574, 0.4633], ["O", 0.474, 0.2789, 0.1618], ["O", 0.2192, 0.3513, 0.1728], ["La", 0.9722, 0.6313, 0.8913], ["O", 0.5862, 0.2411, 0.7086], ["Ta", 0.9594, 0.8767, 0.3873], ["Ta", 0.9573, 0.0958, 0.8081], ["O", 0.5307, 0.0743, 0.9023], ["O", 0.3528, 0.7623, 0.3888], ["O", 0.4363, 0.4675, 0.9952], ["O", 0.3722, 0.2386, 0.9653], ["O", 0.9943, 0.1505, 0.6359], ["O", 0.4214, 0.5077, 0.5508], ["O", 0.3191, 0.9145, 0.7421], ["O", 0.7044, 0.6024, 0.4609], ["O", 0.4436, 0.7176, 0.1332], ["Ta", 0.3455, 0.3884, 0.8762], ["La", 0.3087, 0.0217, 0.9112], ["La", 0.4403, 0.9114, 0.2487], ["O", 0.7061, 0.9294, 0.8154], ["O", 0.3391, 0.3117, 0.7204], ["O", 0.1915, 0.5879, 0.3202], ["O", 0.6546, 0.7864, 0.6113], ["O", 0.9577, 0.3467, 0.5363], ["O", 0.8381, 0.868, 0.5249], ["O", 0.4133, 0.5311, 0.3239], ["La", 0.8306, 0.9333, 0.0898], ["La", 0.0422, 0.4537, 0.3788], ["O", 0.0344, 0.8674, 0.2277], ["La", 0.4482, 0.8506, 0.5877], ["O", 0.1253, 0.0732, 0.8074], ["Ta", 0.7107, 0.1278, 0.3111], ["O", 0.5656, 0.0647, 0.3424], ["O", 0.7006, 0.2879, 0.2911], ["O", 0.8385, 0.0154, 0.277], ["O", 0.1822, 0.514, 0.5415], ["O", 0.0594, 0.7861, 0.4706]]}, "structure_after_r2scan": {"lattice_angstrom": [[11.284, 0.116, -0.156], [0.116, 11.497, -0.049], [-0.156, -0.049, 11.047]], "sites_fractional": [["Ta", 0.3035, 0.222, 0.1441], ["La", 0.1394, 0.909, 0.6414], ["O", 0.6215, 0.3754, 0.5359], ["La", 0.0085, 0.2733, 0.0653], ["O", 0.1395, 0.6706, 0.0577], ["O", 0.4118, 0.2596, 0.4904], ["O", 0.6217, 0.984, 0.655], ["Ta", 0.9668, 0.1816, 0.4593], ["O", 0.5215, 0.4332, 0.7763], ["O", 0.9949, 0.2681, 0.8559], ["O", 0.7673, 0.452, 0.8164], ["O", 0.6163, 0.8557, 0.1045], ["La", 0.1143, 0.3206, 0.6977], ["O", 0.1203, 0.7366, 0.7581], ["O", 0.3191, 0.004, 0.5148], ["O", 0.9278, 0.0888, 0.9828], ["O", 0.2952, 0.71, 0.5902], ["O", 0.0178, 0.02, 0.4556], ["O", 0.929, 0.9558, 0.7255], ["O", 0.621, 0.2863, 0.9477], ["La", 0.7882, 0.3228, 0.6489], ["O", 0.6764, 0.0993, 0.1263], ["Ta", 0.6335, 0.0948, 0.7766], ["O", 0.1577, 0.2141, 0.4999], ["Ta", 0.4757, 0.3698, 0.6155], ["O", 0.6185, 0.6263, 0.9294], ["Ta", 0.5471, 0.183, 0.0541], ["O", 0.9629, 0.4853, 0.0688], ["O", 0.0671, 0.5139, 0.7408], ["O", 0.2156, 0.4137, 0.953], ["La", 0.2926, 0.542, 0.1292], ["Ta", 0.1991, 0.6081, 0.6887], ["Ta", 0.7093, 0.7454, 0.4527], ["Ta", 0.8317, 0.5566, 0.1447], ["O", 0.8726, 0.513, 0.3006], ["O", 0.5753, 0.8171, 0.3903], ["Ta", 0.3004, 0.1496, 0.4516], ["O", 0.9917, 0.2442, 0.3048], ["O", 0.8306, 0.7608, 0.3301], ["Ta", 0.6391, 0.4563, 0.9139], ["Ta", 0.3095, 0.6162, 0.4248], ["Ta", 0.5838, 0.7008, 0.0781], ["O", 0.8434, 0.7341, 0.776], ["O", 0.7871, 0.1587, 0.7803], ["O", 0.2877, 0.1226, 0.2859], ["La", 0.6029, 0.4491, 0.3329], ["O", 0.0119, 0.8588, 0.9724], ["O", 0.257, 0.9029, 0.0836], ["O", 0.1807, 0.1588, 0.05], ["O", 0.84, 0.7011, 0.0647], ["O", 0.6569, 0.6161, 0.2021], ["Ta", 0.1156, 0.8259, 0.0959], ["Ta", 0.7798, 0.8644, 0.7102], ["O", 0.7263, 0.4481, 0.0701], ["O", 0.3107, 0.5505, 0.7977], ["O", 0.4195, 0.0761, 0.1068], ["O", 0.8001, 0.1626, 0.4638], ["O", 0.4674, 0.2866, 0.1686], ["O", 0.2117, 0.3483, 0.2031], ["La", 0.9817, 0.6362, 0.8929], ["O", 0.5676, 0.2196, 0.6922], ["Ta", 0.944, 0.8742, 0.3899], ["Ta", 0.9616, 0.1014, 0.8153], ["O", 0.5287, 0.0759, 0.9074], ["O", 0.3493, 0.7673, 0.3798], ["O", 0.4596, 0.4708, 0.9973], ["O", 0.3753, 0.2432, 0.9645], ["O", 0.9697, 0.1745, 0.6442], ["O", 0.4157, 0.5036, 0.5418], ["O", 0.3325, 0.9151, 0.7452], ["O", 0.6932, 0.5889, 0.456], ["O", 0.4273, 0.7106, 0.1151], ["Ta", 0.3592, 0.3961, 0.8799], ["La", 0.3097, 0.0271, 0.9122], ["La", 0.4378, 0.9065, 0.2429], ["O", 0.7307, 0.9436, 0.856], ["O", 0.3313, 0.3193, 0.7189], ["O", 0.1857, 0.5967, 0.3075], ["O", 0.6564, 0.7668, 0.6229], ["O", 0.9607, 0.3509, 0.5228], ["O", 0.8259, 0.8671, 0.5286], ["O", 0.4099, 0.5373, 0.3117], ["La", 0.818, 0.9265, 0.0714], ["La", 0.0547, 0.4467, 0.3657], ["O", 0.0243, 0.8667, 0.2309], ["La", 0.4556, 0.8493, 0.594], ["O", 0.1278, 0.0687, 0.7965], ["Ta", 0.704, 0.1184, 0.3131], ["O", 0.5592, 0.0615, 0.3482], ["O", 0.6944, 0.2752, 0.2793], ["O", 0.827, 0.0, 0.2841], ["O", 0.1827, 0.5235, 0.531], ["O", 0.0543, 0.7914, 0.4774]]}, "run_times": ["r²SCAN and HSE06 on the channel's crystal in our DFT code (8 atoms): 41 s on 16 vCPUs (AMD EPYC).", "melt, quench and vibrations of the glass with PET-MAD, 6 runs (93 atoms): 1,301 to 1,402 s each on 4 vCPUs (AMD EPYC).", "r²SCAN relaxation of the glass in our DFT code, 6 runs (93 atoms): 274 to 782 s each on 16 vCPUs (AMD EPYC, Intel Xeon).", "levels of the glass in our DFT code, once with HSE06 and twice with dielectric-dependent PBE0, 6 runs (93 atoms): 253 to 1,895 s each on 16 vCPUs (AMD EPYC, Intel Xeon).", "melt and quench of the insulator on the channel with PET-MAD, 10 runs (224 atoms): 870 to 2,498 s each on 16 vCPUs (AMD EPYC, Intel Xeon).", "r²SCAN relaxation of the stack in our DFT code, 10 runs (224 atoms): 222 to 834 s each on 16 vCPUs (AMD EPYC, Intel Xeon)."]}